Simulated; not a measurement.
{"formula": "NiCu6Au", "space_group": "P4/mmm", "property": "relaxed structure and formation energy", "method": {"name": "r²SCAN", "program": "dft", "known_error": "On alloys and other crystals with few anions or none in our tests, it missed measured formation enthalpies by 0.05 eV per atom and volumes by 1.5% on average. Its competing phases and elements may have used any of our builds. Put on one zero, their energies agreed within 0.13 meV per atom in nine of ten, but about one magnetic run in fifty ended in another state."}, "notes": ["A learned potential took the relaxation's first steps, and DFT finished it. No distortion of lower symmetry was looked for, except any that an order of spins or orbitals brings, so the crystal may be unstable against one.", "The values with spin–orbit coupling rest on a further run, with no atom moved. All the others leave it out.", "The hull is built from a list of measured and predicted phases of these elements, in the same method. Most of those were relaxed by a learned potential and then loosely by DFT, which in a few left the potential's cell as it was.", "In our tests the cohesive energies of 22 transition metals missed by 0.4 eV per atom on average, and a compound carries its elements' errors in proportion.", "The states at the Fermi level are averaged over about 0.1 eV.", "A label such as Cu1 counts that element's sites, in the structure's order.", "The formation energy is relative to ferromagnetic fcc Ni, fcc Cu and fcc Au.", "Our list of phases has no other structure of this formula, so none was compared."], "structure": {"cell": {"a": 3.656, "c": 7.229}, "sites": [["Ni", "1a", 0, 0, 0], ["Cu", "1c", 0.5, 0.5, 0], ["Cu", "1d", 0.5, 0.5, 0.5], ["Cu", "4i", 0, 0.5, 0.2342], ["Au", "1b", 0, 0, 0.5]], "relaxed_in": "r²SCAN", "before_relaxation": {"source": "a calculated one from the Alexandria database", "space_group": "P4/mmm", "cell": {"a": 3.711, "c": 7.296}, "sites": [["Ni", "1a", 0, 0, 0], ["Cu", "1c", 0.5, 0.5, 0], ["Cu", "1d", 0.5, 0.5, 0.5], ["Cu", "4i", 0, 0.5, 0.2345], ["Au", "1b", 0, 0, 0.5]]}}, "values": {"formation_energy_eV_per_atom": -0.008, "energy_above_hull_meV_per_atom": 13, "cohesive_energy_eV_per_atom": 3.94, "band_gap_eV": 0.0, "states_at_fermi_level_per_eV_per_atom": 0.27, "unenhanced_sommerfeld_coefficient_mJ_per_K2_per_mol_of_atoms": 0.63, "density_g_per_cm3": 10.95, "volume_Å3_per_atom": 12.08, "magnetic_order": "none", "formation_energy_with_spin_orbit_eV_per_atom": -0.015, "band_gap_with_spin_orbit_eV": 0.0, "states_at_fermi_level_with_spin_orbit_per_eV_per_atom": 0.27, "dimensions_of_bonding": 3, "is_polar": false, "nearest_neighbours_Å": {"Cu–Cu": 2.49, "Ni–Cu": 2.49, "Cu–Au": 2.59}, "neighbours": {"Ni": "12 Cu (8 at 2.49 and 4 at 2.59 Å) [cuboctahedron]", "Cu1": "8 Cu at 2.49 Å and 4 Ni at 2.59 Å [cuboctahedron]", "Cu2": "4 Au at 2.59 Å and 8 Cu at 2.65 Å [cuboctahedron]", "Cu3": "2 Ni at 2.49 Å, 8 Cu (2 at 2.49, 4 at 2.59 and 2 at 2.65 Å) and 2 Au at 2.65 Å [cuboctahedron]", "Au": "12 Cu (4 at 2.59 and 8 at 2.65 Å) [cuboctahedron]"}, "shortest_distances_of_other_pairs_Å": {"Ni–Au": 3.61, "Ni–Ni": 3.66, "Au–Au": 3.66}, "lowest_mixture_of_other_formulas": [{"formula": "Cu3Au", "space_group": "Pm-3m", "share_of_atoms": 0.5, "formation_energy_eV_per_atom": -0.041, "structure_is_from": "the Materials Project"}, {"formula": "Cu", "share_of_atoms": 0.375}, {"formula": "Ni", "share_of_atoms": 0.125}], "energy_above_that_mixture_meV_per_atom": 13}, "notes_on_the_results": {"notes": ["No lower state came from starting with parallel or opposed spins."]}, "run_times": {"relaxation_and_ground_state": ["The learned potential PET-OMat, first guess at the structure, which DFT may not use (8 atoms): 15 s on 4 vCPUs (AMD EPYC).", "r²SCAN single point, 12 runs: from 5 s (8 atoms, 384 k-points, light settings) to 36 s (16 atoms, 192 k-points, spin-polarised, light settings) on 4 vCPUs (AMD EPYC), summing to 3.2 min.", "r²SCAN single point (16 atoms, 250 k-points, spin-polarised, light settings): 18 s on 16 vCPUs (AMD EPYC).", "r²SCAN relaxation (8 atoms, 384 k-points, 6 steps): 10 s on 4 vCPUs (AMD EPYC).", "r²SCAN relaxation (8 atoms, 968 k-points, 5 steps): 9 s on 16 vCPUs (AMD EPYC).", "r²SCAN single point with band energies (8 atoms, 486 k-points, bands at 214 k-points): 15 s on 4 vCPUs (AMD EPYC).", "r²SCAN single point with density of states (8 atoms, 216 k-points, 1,728-point k-mesh for the density of states): 11 s on 4 vCPUs (AMD EPYC).", "r²SCAN+SOC single point with density of states (8 atoms, 216 k-points, 1,728-point k-mesh for the density of states): 12 s on 16 vCPUs (AMD EPYC).", "Together these used 27 vCPU-minutes."]}}